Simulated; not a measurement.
{"formula": "Sn7GeO16", "space_group": "Immm", "property": "band gap", "method": {"name": "HSE06, without phonons or spin–orbit coupling, but for the values that name the coupling", "program": "dft", "known_error": "In our tests on 31 oxides and halides of Zn, Cd, Ga, In, Ge, Sn or Sb, HSE06's gap was nearly always narrower than the measured one, by 0.55 eV on average."}, "notes": ["Whether the gap is direct is left open, since the calculated cell is nearly 4 copies of a smaller one, whose bands it folds together.", "The change that spin–orbit coupling makes to the gap is from HSE06 made self-consistent with it."], "structure": {"cell": {"a": 6.671, "b": 6.682, "c": 12.634}, "sites": [["Sn", "2a", 0, 0, 0], ["Sn", "4i", 0, 0, 0.2544], ["Sn", "4j", 0.5, 0, 0.1233], ["Sn", "4j", 0.5, 0, 0.3765], ["Ge", "2c", 0.5, 0.5, 0], ["O", "4e", 0.3035, 0, 0], ["O", "4f", 0.2051, 0.5, 0], ["O", "8l", 0, 0.1872, 0.3849], ["O", "8l", 0, 0.1944, 0.1268], ["O", "8m", 0.3064, 0, 0.2491]], "relaxed_in": "r²SCAN", "starting_structure": "an ordered model of a disordered alloy, made by putting other elements into a structure from the Materials Project or the Crystallography Open Database and relaxing it with the learned potential PET-OMat"}, "values": {"band_gap_eV": 2.84, "gap_type": null, "least_direct_gap_eV": null, "band_gap_with_spin_orbit_eV": 2.84}, "ground_state": {"method": "r²SCAN", "program": "dft", "energy_above_hull_meV_per_atom": 20, "band_gap_eV": 1.75, "band_gap_with_spin_orbit_eV": 1.75, "magnetic_order": "none"}, "run_times": {"this_property": ["HSE06 single point with band energies (24 atoms, 32 k-points, bands at 2 k-points): 30 s on 16 vCPUs (AMD EPYC).", "HSE06 single point (24 atoms, 16 k-points): 11 s on 16 vCPUs (AMD EPYC).", "HSE06+SOC single point (24 atoms, 16 k-points): 93 s on 16 vCPUs (AMD EPYC).", "Together these used 36 vCPU-minutes."]}}